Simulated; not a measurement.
{"formula": "AgSn2TeS3", "space_group": "R-3m", "property": "refractive index and optical absorption", "method": {"name": "r²SCAN+rVV10 by independent particles, moved to HSE06's gap, without excitons, local fields, phonons or spin–orbit coupling", "program": "dft", "known_error": "In our tests on 54 crystals with direct gaps over 1.2 eV, it missed the refractive index measured below the gap by 3% on average, while Abbe numbers were about a quarter too high, and absorption near the edge was often only half the measured."}, "notes": ["If p, d or f levels of Te form a band edge, spin–orbit coupling mixes them, which can brighten a weak or forbidden transition, though not one that parity forbids, and can shrink the spread between polarisations.", "The onsets share the error of HSE06's gap. In our tests on 80 compounds of Cu or Ag, HSE06 missed the measured gap by 0.35 eV on average, and was usually too narrow.", "Coordinates of k are in the reciprocal axes of the conventional cell.", "The remaining notes are on the crystal's structure and ground state.", "r²SCAN+rVV10 puts Cu's and Ag's filled d levels too high, so such a compound's gap is typically 0.6 to 1.1 eV too narrow, and can close."], "values": {"refractive_index_at_long_wavelengths": 3.05, "electronic_permittivity": 9.31, "refractive_index_at_589_nm": 3.42, "birefringence_at_long_wavelengths": 0.116, "birefringence_at_589_nm": 0.002, "abbe_number": null, "onset_of_direct_absorption_at_1_per_μm_eV": 1.33, "onset_above_band_gap_eV": 0.84, "onset_of_direct_absorption_at_10_per_μm_eV": 1.98, "direct_absorption_at_589_nm_per_μm": 13, "efficiency_of_an_ideal_solar_cell_0.5_μm_thick_by_direct_absorption_percent": 7.5}, "structure": {"cell": {"a": 7.841, "c": 20.267}, "sites": [["Ag", "6c", 0, 0, 0.4261], ["Sn", "3a", 0, 0, 0], ["Sn", "9d", 0.5, 0, 0.5], ["Te", "6c", 0, 0, 0.2597], ["S", "18h", 0.153, 0.847, 0.0982]], "relaxed_in": "r²SCAN+rVV10", "starting_structure": "a calculated one from the Alexandria database"}, "ground_state": {"method": "r²SCAN+rVV10", "program": "dft", "energy_above_hull_meV_per_atom": 60, "magnetic_order": "none"}, "notes_on_the_results": {"notes": ["Every transition is moved up by 0.44 eV, which makes the least direct gap 1.05 eV, as in HSE06. The band gap in HSE06 is 0.48 eV, and without phonons nothing is absorbed between the two.", "The transition across r²SCAN+rVV10's least direct gap, at the zone-boundary point k = (0, 0, 1.5), is weak: its Kane energy 2|p|²/m is 0.03 eV, as a mean over polarisations (0.04 across c and 0.00 along c). That is summed over the 2 transitions within about 0.03 eV of the lowest. The first transition at that point whose mean Kane energy is 1 eV or more lies 1.29 eV higher.", "Some polarisation reaches 1 per μm at 1.30 eV, and at 1.40 eV all of them do, a spread of 0.10 eV. By axis, it is first reached at 1.30 eV across c and 1.40 eV along c.", "Up to 8 eV, the mean ε₂, smoothed, has a peak of 15 at 4.9 eV.", "Light of 589 nm lies above the direct gap, so the index there is the real part of a complex one, which we haven't tested and which can change fast with the wavelength. The mean index doesn't rise from 656 nm to 486, where it is 3.49 and 3.26, so it has no Abbe number.", "Sunlight (AM1.5G) offers 66.8 mA/cm² above the band gap of 0.48 eV, of which a film 500 nm thick on a mirror, with no reflection at its front, absorbs 38.3 by direct transitions. With only the radiative loss of a perfect absorber with that gap, a film's efficiency would be 7.5%. With so indirect a gap a real film also absorbs with a phonon's help, as silicon does, and could be far more efficient."]}, "run_times": {"this_property": ["HSE06 single point with band energies (14 atoms, 50 k-points, bands at 3 k-points): 53 s on 16 vCPUs (AMD EPYC).", "HSE06 single point (14 atoms, 50 k-points): 90 s on 16 vCPUs (AMD EPYC).", "r²SCAN+rVV10 single point with independent-particle optics, 2 runs (14 atoms, 98 k-points): 32 s (1 k-point for the optics, 22 empty bands) and 8.9 min (66 empty bands) on 4 vCPUs (AMD EPYC).", "Together these used 76 vCPU-minutes."]}}